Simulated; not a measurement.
{"step": "NbI5* → NbI4* + I*", "covered_by": "H*, 15 in the cell, or 9.8 a nm²", "face": "NbSi₂(10-12)", "about": "Part of a network of reactions for the thermal atomic layer deposition of NbSi2 on itself. The slab was cut from the crystal at rev-vdW-DF2's lattice (a = 4.810, c = 6.607 Å), and is 7.6 Å thick, with its lowest 52% of atoms held and Si outermost. In rev-vdW-DF2 it had the lowest surface energy, by only 1 to 3%, of 24 endings of 6 low-index faces that aren't polar, each in its smallest cell, at chemical potentials midway between those of the film's equilibria with its two neighbouring solids. In rev-vdW-DF2's tests of this slab with Cl, CO and an adatom, a finer k-mesh than the energies' moved an energy of adsorption by up to 0.006 eV (0.5%), a wider cell (where the site was the same) by 0.01 eV (1.0%), and more held layers by 0.03 eV (2.5%), where the percentages are of those energies' mean size.", "method": "Plane-wave PAW DFT in our DFT code. rev-vdW-DF2 made the structures and vibrations, from starts that learned potentials proposed, and r²SCAN+rVV10, optB88-vdW and RPBE are single points on those structures. optB88-vdW is close kin to rev-vdW-DF2, so their agreement shows little. RPBE has no dispersion, so it binds large fragments too weakly, to the slab and to each other. A star marks what is adsorbed. Energies are electronic, with no zero-point energy unless they say so. PET-MAD ran with D3 dispersion. The slab is Nb27Si60, with its lowest 45 atoms held, in a cell of 1.53 nm² by 25 Å, with a dipole correction. Its k-mesh is 2×2 shifted for structures and 3×3 shifted for energies, which are extrapolated from a Gaussian smearing of 0.2 eV. Each energy had a search for lower electronic states. rev-vdW-DF2's also tested for a magnet, and the other methods have spin only where it found one. In a bond or a structure the slab's atoms are marked (s) and the layer's (l), and z is from the slab's highest atom under the layer alone. Atoms count as bonded within 1.22 times the sum of their covalent radii plus 0.1 Å, and hollows of different stacking aren't told apart. Wavenumbers are with the slab held still, so by the reduced mass the stretch of a bond to one of its atoms is too low, by up to about half where that atom is much the lighter. The layer is held still too, so the stretch of a heavy atom's bond to one of its light atoms can be several times too low. The layer's copies are spectators, and whatever the equation names is added to them. Every structure has that same count, which stay whole on the slab but are arranged anew, and its energy is taken against the layer alone, as its own search arranged it, which needn't be the lowest way. What is added can squeeze the spectators into the rest of a small cell, which can cost more than on a wide face at this coverage. Only a metal atom that is added, bare or in a complex, may bond to spectators, and not if one of its ligands is their like. Any other bond to one counts as another species, and so as another step. Whether such a layer would form, or last at a process's temperature, isn't tested here. Each reactant and product is at its lowest found, in a cell of its own with the whole layer. But NbI5* was sought by landing the free molecule, so a lower form may lie behind a barrier. A path may pass through such a form, and the values still count from the given one.", "the_layer_alone_in_rev-vdW-DF2": {"copies_by_their_bonds": {"H to 1 Nb and 1 Si": 12, "H to 1 Si": 3}}, "search": "The learned potential PET-MAD began 18 scans and 40 guesses with the bonds half made, tried tops in 64 further arrangements of the spectators, and refined the lowest. DFT tried 3 of its lowest paths, and a lower one may exist. Moves between sites, of the spectators too, are taken to be faster than the step.", "known_errors": ["Against 15 barriers of small molecules on Ru, Rh, Ir and NiAl, derived from measurements (three are those of functionals that match molecular beams, one of them RPBE), the mean absolute error was 0.41 eV (46% of the mean size) in rev-vdW-DF2, 0.50 (55%) in r²SCAN+rVV10, 0.35 (39%) in optB88-vdW and 0.16 (18%) in RPBE. On average rev-vdW-DF2 put the 7 from the gas 0.56 eV (77%) too low, the 5 splittings on the surface 0.29 eV (31%) too low and the 3 recombinations 0.28 eV (22%) too high. In rev-vdW-DF2, 29 differences between them of over 0.2 eV (0.87 on average) were 58% off, and 86% had the right sign. So rev-vdW-DF2 missed our pass mark (0.2 eV and 25%, with differences under 50% off and 85% right in sign). RPBE met it. Trends between faces are barely tested. No measured case had a halogen, a precursor or a large ligand, or was on Mo or a silicide.", "In all 26 whole reactions that were checked against tabulated enthalpies (of metal halides, carbonyls and RuO₄), all four methods put the way from the gaseous precursor to the film too far uphill, by a mean 1.6 to 1.9 eV a molecule (47% to 57% of the mean size). Their spread doesn't show this error, and how it's shared among the steps is unknown.", "That check is of clean faces. Among spectators only two values were checked, water's binding among O on Ru and CO's barrier to burning among O on Rh (with 0.44 of a layer, against the measured 0.5), and the mean absolute error was 0.18 eV (20% of the mean size) in rev-vdW-DF2, 0.33 (37%) in r²SCAN+rVV10, 0.18 (21%) in optB88-vdW and 0.27 (30%) in RPBE. These are too few for a pass.", "A lower arrangement may exist. A fragment that is no step's reactant has seldom had such a start.", "Of 161 random states and tops on covered faces, a search twice as long from another seed found one lower by over 0.1 eV for 29 (18%), by 1.12 eV at most, and only a higher one for 25. It found one for 1 of the 2 that had none.", "In 14 random cases with no spin in the narrower cells, VASP's r²SCAN+rVV10 gave the saddles' heights over their two ends within 0.008 eV of this program's on average (1.0% of their mean size), and 0.04 eV at worst."], "outcome": "The top is a saddle that was converged on DFT's forces, with a negative curvature along its mode. DFT relaxations from its two sides gave the structures before and after it. Those could stop at 0.05 eV/Å, so either may be a shelf and no true minimum.", "top_above_the_reactants_eV": {"covered": {"rev-vdW-DF2": 0.23, "r²SCAN+rVV10": 0.2, "optB88-vdW": 0.2, "RPBE": 0.14, "range": "0.09 eV, 47% of their mean size (0.03 eV without RPBE)"}}, "top_above_the_free_molecule_eV": {"covered": {"rev-vdW-DF2": -2.14, "r²SCAN+rVV10": -1.98, "optB88-vdW": -2.11, "RPBE": 0.11, "range": "2.25 eV, 142% of their mean size (0.16 eV without RPBE)", "signs": "differ, but only by RPBE's"}, "clean": {"rev-vdW-DF2": -3.48, "r²SCAN+rVV10": -3.56, "optB88-vdW": -3.24, "RPBE": -1.24}}, "rise_of_the_top_from_the_clean_face_eV": {"rev-vdW-DF2": 1.33, "r²SCAN+rVV10": 1.59, "optB88-vdW": 1.13, "RPBE": 1.35, "range": "0.46 eV, 34% of their mean size (0.46 eV without RPBE)", "signs": "agree"}, "rates": {"about": "By transition-state theory, at kT/h over the highest in free energy of the top and the two sides, with no tunnelling, diffusion or count of equivalent paths. Where two fragments meet, a constant is per site, and is to be multiplied by both coverages. The adsorbate's atoms vibrate harmonically on a rigid slab, with imaginary modes and those under 50 cm⁻¹ raised to that, which understates the entropy of what is loosely bound. They leave out the layer's own vibrations and the entropy of its arrangements. The products apart have no energy here, so no rise to them is counted.", "°C": [200, 300, 400], "forward": {"rev-vdW-DF2_zero_point_change_to_the_top_eV": -0.01, "rev-vdW-DF2_prefactor_over_the_top_at_300_°C_per_s": "3.6e+12", "log10_rate_constant_per_s": {"rev-vdW-DF2": [10.1, 10.6, 10.9], "r²SCAN+rVV10": [10.5, 10.8, 11.1], "optB88-vdW": [10.5, 10.9, 11.1], "RPBE": [11.1, 11.3, 11.5], "range": [1.0, 0.7, 0.6], "range_without_RPBE": [0.4, 0.3, 0.2]}}, "from_the_gas": {"about": "Of an ideal gas that is trapped at every collision, and then either leaves or takes this step, on 15 sites a nm². It assumes a free way to where the path begins, which may be a ready hole in the layer, so the real chance may be orders of magnitude lower.", "collisions_per_site_and_s_at_10_Pa": [3000.0, 2700.0, 2500.0], "log10_chance_per_collision_if_the_way_in_is_free": {"rev-vdW-DF2": [0.0, 0.0, 0.0], "r²SCAN+rVV10": [0.0, 0.0, 0.0], "optB88-vdW": [0.0, 0.0, 0.0], "RPBE": [-7.7, -7.3, -7.0], "range": [7.7, 7.3, 7.0], "range_without_RPBE": [0.0, 0.0, 0.0]}}}, "in_rev-vdW-DF2": {"apart": {"NbI5*": "Nb to 1 Nb and 2 Si; I to 1 Si; I to 2 Nb and 1 Si; I to 1 Nb (×2)"}, "along_the_path": {"before": {"eV_against_the_top_on_the_structures_mesh": -0.23, "parting_Nb1–I3_Å": 3.02, "bonded": "Nb to 1 Nb and 2 Si; I to 1 Si; I to 2 Nb and 1 Si; I to 1 Nb (×2)"}, "top": {"eV_against_the_top_on_the_structures_mesh": 0.0, "parting_Nb1–I3_Å": 3.68, "bonded": "Nb to 1 Nb and 2 Si; I to 1 Si; I to 1 Nb and 1 Si; I to 1 Nb (×2)"}, "after": {"eV_against_the_top_on_the_structures_mesh": -0.42, "parting_Nb1–I3_Å": 4.75, "bonded": "Nb to 2 Si; I to 1 Si; I to 1 Nb and 1 Si; I to 1 Nb (×2)"}}, "at_the_top": {"bonds_to_the_slab_Å": {"Nb1–Si(s)": [2.58, 2.59], "Nb1–Nb(s)": [3.6], "I2–Si(s)": [3.09], "I3–Nb(s)": [2.96], "I3–Si(s)": [2.99], "I4–Nb(s)": [2.91], "I5–Nb(s)": [3.02]}, "own_bonds_Å": {"Nb1–I2": 2.86, "Nb1–I4": 2.92, "Nb1–I5": 2.77, "Nb1–I6": 2.76}, "bader_charge_e": -0.59, "bader_charges_e": {"Nb1": 1.24, "I2": -0.37, "I3": -0.32, "I4": -0.37, "I5": -0.36, "I6": -0.41}, "work_function_eV": {"the_layer_alone": 4.55, "with_it": 5.11}, "wavenumbers_cm-1": "54i 27 31 35 39 53 62 75 83 84 89 100 105 109 116 185 185 206", "to_the_nearest_spectators_Å": ["I5–H(l) 2.91", "I3–H(l) 2.98", "I2–H(l) 3.07"], "structure_Å": "Nb1 0.00 0.00 1.58; I2 -2.64 0.94 2.13; I3 -1.58 -3.33 1.62; I4 2.72 -0.97 2.05; I5 1.23 2.47 1.85; I6 -0.21 -0.65 4.26; Nb(s) -1.70 -1.29 -1.31; Si(s) -1.00 1.18 -0.48; Si(s) 0.62 -1.77 -0.21; Nb(s) -0.29 -4.19 -0.90; Si(s) -2.58 -5.42 -0.27; Nb(s) 3.09 -0.74 -0.83; Nb(s) 1.52 2.34 -1.16; H(l) 0.06 3.47 -0.62; H(l) -3.96 -4.57 0.34; H(l) -3.34 -0.59 -0.44"}}, "doubts": ["The barrier to getting through the layer from the gas has no estimate here, and may be what limits this step.", "Some of these results are doubtful; see the notes after them."], "notes_on_the_results": {"doubts": ["NbI5*, with the layer, moves an atom of the slab by about 1.35 Å, so it doesn't simply lie on the face as that was cut.", "In rev-vdW-DF2 3 of 6 starts of NbI5* on the clean face didn't stay as they were. The lowest of those became NbI3* + 2 I*, 0.77 eV below the given state, which may be short-lived.", "On PET-MAD 36 of 112 starts of NbI5* on the clean face broke up, so it may split as it lands. Its state is only the lowest that stayed whole.", "The top, with the layer, moves an atom of the slab by about 1.34 Å, so it doesn't simply lie on the face as that was cut."]}, "run_times": ["a search for a fragment's layers with the learned potential PET-MAD (123 atoms): 2,771 s on 16 vCPUs (AMD EPYC).", "anneals by molecular dynamics, and relaxations with a learned potential, and not DFT (102 atoms): 114 s on one shared H100.", "relaxations with a learned potential, and not DFT (102 atoms): 1 s on one shared H100.", "rev-vdW-DF2 relaxation of a slab in our DFT code, 5 runs (102 atoms): 50 to 66 s each on 16 vCPUs (AMD EPYC).", "rev-vdW-DF2 single point on a slab in our DFT code, with a search for lower electronic states, 4 runs (102 to 108 atoms): 20 to 423 s each on 16 vCPUs (AMD EPYC, Intel Xeon).", "a search for a fragment's poses with the learned potential PET-MAD (93 atoms): 840 s on 16 vCPUs (AMD EPYC).", "a search for a step's saddles with the learned potential PET-MAD, 2 runs (93 to 108 atoms): 504 to 1,313 s each on 16 vCPUs (AMD EPYC).", "a search for a fragment's poses among spectators with the learned potential PET-MAD (108 atoms): 1,170 s on 16 vCPUs (Intel Xeon).", "rev-vdW-DF2 search for a saddle and its ends in our DFT code, with the learned potential PET-MAD choosing the steps (108 atoms): 906 s on 16 vCPUs (AMD EPYC).", "r²SCAN+rVV10 single point on a slab in our DFT code, with a search for lower electronic states, 2 runs (102 to 108 atoms): 203 to 310 s each on 16 vCPUs (AMD EPYC, Intel Xeon).", "optB88-vdW single point on a slab in our DFT code, with a search for lower electronic states, 2 runs (102 to 108 atoms): 44 to 84 s each on 16 vCPUs (AMD EPYC, Intel Xeon).", "RPBE single point on a slab in our DFT code, with a search for lower electronic states, 2 runs (102 to 108 atoms): 34 to 90 s each on 16 vCPUs (AMD EPYC, Intel Xeon).", "rev-vdW-DF2 force constants of an adsorbate by finite differences in our DFT code (108 atoms): 1,536 s on 16 vCPUs (Intel Xeon)."]}